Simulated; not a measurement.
{"formula": "C2H10CeCl3O3", "space_group": "P-1", "property": "orbital make-up of the electronic states", "method": {"name": "r²SCAN+rVV10, with Löwdin's projections of the states", "program": "our DFT code", "known_error": "In our tests on 61 crystals, our DFT code and VASP agreed within 0.05 eV on a centre and 1 point on a share nine times in ten, but another choice of orbitals often changes a share by 10 to 60% of itself, and typically moves a centre by 0.1 eV, or by 0.3 for an early metal's d and 0.7 for a metal's p."}, "notes": ["Our DFT code projects the states on free atoms' orbitals, made orthogonal by Löwdin's method, and our own script averages over energy, so counts and shares are approximate.", "A shell's centre is the mean energy of the middle 80% of its filled states, over all its element's atoms, and its marks are the means around their 10% and 90% points. Its count includes its share of the bonds, so a formally empty shell has one too.", "What a shell has below the lowest energy that is counted, as in the 2s bands of N, O and F, is left out, so its count can be short.", "Energies are from the valence-band top, and states are counted down to −12 eV. A shell may have gaps between its marks, so its centre is a mean and needn't be a level. Weight in a distant band can pull a mark far out, and the centre too.", "The shares of the highest filled and the lowest empty state are means over any states that are degenerate with them. Those within 0.3 eV can differ, since a flatter band nearby can outweigh that state.", "Most metals' empty p shells aren't projected on, so their neighbours' counts and shares take in part of that weight.", "The d shell of Ce is wide enough to take in part of the neighbours' states, so its weight in the filled states can be too high.", "These states are calculated without spin–orbit coupling, which would split Ce 4f.", "The remaining notes are on the crystal's structure and ground state.", "r²SCAN leaves the 4f electron of trivalent Ce at the Fermi level, which can make an insulator a metal. A partly filled 4f shell has several states in r²SCAN, and a calculation can end in one that is up to 0.1 eV per atom above the lowest.", "r²SCAN+rVV10 can choose the wrong magnetic order, or give one to a crystal that really has none."], "caution": "The crystal's structure or ground state is in some doubt; see the notes after the results.", "structure": {"cell": {"a": 6.936, "b": 8.703, "c": 8.627, "alpha": 65.73, "beta": 73.05, "gamma": 89.29}, "sites": [["Ce", "2i", 0.0999, 0.2741, 0.4249], ["H", "2i", 0.0695, -0.0138, 0.7714], ["H", "2i", 0.1781, 0.5638, 0.0551], ["H", "2i", 0.2012, 0.2278, 0.8654], ["H", "2i", 0.2117, 0.0052, 0.9532], ["H", "2i", 0.3498, 0.7508, 0.1401], ["H", "2i", 0.3947, 0.1425, 0.7464], ["H", "2i", 0.4743, 0.7243, 0.9411], ["H", "2i", 0.4352, 0.785, 0.6436], ["H", "2i", 0.4562, 0.6389, 0.5852], ["H", "2i", 0.4679, 0.3957, 0.8583], ["C", "2i", 0.2371, 0.1217, 0.8308], ["C", "2i", 0.4124, 0.6604, 0.0866], ["O", "2i", 0.1015, 0.1078, 0.7371], ["O", "2i", 0.2583, 0.5245, 0.1376], ["O", "2i", 0.4685, 0.2882, 0.3858], ["Cl", "2i", 0.0723, 0.7273, 0.8397], ["Cl", "2i", 0.2207, 0.5209, 0.5366], ["Cl", "2i", 0.2495, 0.9881, 0.3734]], "relaxed_in": "r²SCAN+rVV10", "starting_structure": "a measured one from the Crystallography Open Database"}, "values": {"filled_shells": {"Ce 5d": {"electrons_per_atom": 1.2, "centre_eV": -4.75, "lower_mark_eV": -7.4, "upper_mark_eV": -3.5}, "Ce 4f": {"electrons_per_atom": 1.2, "centre_eV": -0.3, "lower_mark_eV": -3.5, "upper_mark_eV": 0.0}, "H 1s": {"electrons_per_atom": 0.5, "centre_eV": -6.74, "lower_mark_eV": -9.7, "upper_mark_eV": -3.5}, "C 2p": {"electrons_per_atom": 3.0, "centre_eV": -6.72, "lower_mark_eV": -8.9, "upper_mark_eV": -4.1}, "O 2p": {"electrons_per_atom": 4.6, "centre_eV": -6.21, "lower_mark_eV": -9.6, "upper_mark_eV": -3.1}, "Cl 3p": {"electrons_per_atom": 5.5, "centre_eV": -3.62, "lower_mark_eV": -4.6, "upper_mark_eV": -2.8}}, "shares_within_0.3_eV_of_the_valence_band_top_percent": {"Ce 4f": 98, "Cl 3p": 1}, "shares_within_0.3_eV_of_the_conduction_band_bottom_percent": {"Ce 4f": 97, "Cl 3p": 1, "Ce 5d": 1}, "shares_of_the_highest_filled_state_percent": {"Ce 4f": 98, "Cl 3p": 1}, "shares_of_the_lowest_empty_state_percent": {"Ce 4f": 99}, "other_spins_edge_below_the_valence_band_top_eV": 2.62, "other_spins_edge_above_the_conduction_band_bottom_eV": 0.85, "top_and_bottom_have_opposite_spins": false}, "ground_state": {"method": "r²SCAN+rVV10", "program": "our DFT code", "energy_above_hull_meV_per_atom": 84, "magnetic_order": "ferromagnetic", "kind_of_order_is_decided_in_this_method": false}, "notes_on_the_results": {"notes": ["The remaining notes are on the crystal's structure and ground state.", "The magnetic order is undecided, since the lowest states are too close to rank with confidence.", "The gap depends on the order: in r²SCAN+rVV10 and on the same k-points, another state, with opposed spins and no net moment, has a gap that is 0.05 eV wider.", "Beside the open 4f shell of trivalent Ce, the gap in r²SCAN+rVV10 usually opens at the 4f levels, and one of this size was typically a third of HSE06's in our tests."]}, "run_times": {"this_property": ["Our DFT code, r²SCAN+rVV10 single point with density of states (38 atoms, 4×4×4 k-mesh, 504-point k-mesh for the density of states, spin-polarised): 6.1 min on 16 vCPUs (AMD EPYC)."]}}